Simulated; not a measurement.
{"formula": "V8Mn", "space_group": "I4/mmm", "property": "Bader charges", "method": {"name": "r²SCAN, with Bader's analysis of the density", "program": "our DFT code", "known_error": "In our tests on over 100 crystals, our DFT code's and VASP's mean charges of an element differed by 0.01 e in the median, and by about 0.3 e at most, in perchlorates, where our DFT code's match a calculation with all the electrons."}, "notes": ["Sites are numbered by element in the order of the structure's list, and are given only where an element's atoms differ by 0.05 e or more.", "A Bader charge is not an oxidation state: in a salt it's usually smaller, and in an alloy it also counts how the atoms share the space.", "Our own script averages the atoms' charges, and gives any maximum of the density on a bond between two like atoms of a non-metal or metalloid to those atoms.", "Electrons between the atoms, as in an electride, count as an atom's unless the density has a maximum there.", "The remaining notes are on the crystal's structure and ground state.", "r²SCAN can give a metal moments that are too large, or that the real one lacks, and can choose the wrong order."], "caution": "The crystal's structure or ground state is in some doubt; see the notes after the results.", "structure": {"cell": {"a": 8.902, "c": 2.936}, "sites": [["V", "8h", 0.3372, 0.3372, 0], ["V", "8i", 0.3337, 0, 0], ["Mn", "2a", 0, 0, 0]], "relaxed_in": "r²SCAN", "starting_structure": "a calculated one from the Alexandria database"}, "values": {"mean_charges_e": {"V": 0.12, "Mn": -0.96}, "charges_of_unlike_sites_e": {"V1": 0.2, "V2": 0.04}, "mean_basin_volumes_Å3": {"V": 12.7, "Mn": 15.0}}, "ground_state": {"method": "r²SCAN", "program": "our DFT code", "energy_above_hull_meV_per_atom": 14, "magnetic_order": "ferrimagnetic", "kind_of_order_is_decided_in_this_method": false}, "notes_on_the_results": {"notes": ["The remaining notes are on the crystal's structure and ground state.", "The magnetic order is undecided, since the lowest states are too close to rank with confidence."]}, "run_times": {"this_property": ["Our DFT code, r²SCAN single point with Bader charges (9 atoms, 768 k-points, spin-polarised): 2.5 min on 4 vCPUs (AMD EPYC)."]}}